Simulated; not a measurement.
{"formula": "Ti5Ru4Ag", "space_group": "P4/mmm", "property": "orbital make-up of the electronic states", "method": {"name": "r²SCAN, with Löwdin's projections of the states", "program": "our DFT code", "known_error": "In our tests on 61 crystals, our DFT code and VASP agreed within 0.05 eV on a centre and 1 point on a share nine times in ten, but another choice of orbitals often changes a share by 10 to 60% of itself, and typically moves a centre by 0.1 eV, or by 0.3 for an early metal's d and 0.7 for a metal's p."}, "notes": ["Our DFT code projects the states on free atoms' orbitals, made orthogonal by Löwdin's method, and our own script averages over energy, so counts and shares are approximate.", "A shell's centre is the mean energy of the middle 80% of its filled states, over all its element's atoms, and its marks are the means around their 10% and 90% points. Its count includes its share of the bonds, so a formally empty shell has one too.", "Energies are from the Fermi level, and states are counted down to −12 eV, or −17 for Ti 3d. A shell may have gaps between its marks, so its centre is a mean and needn't be a level. Weight in a distant band can pull a mark far out, and the centre too.", "Densities of states are of both spins, and are converged to about 5%, except beside narrow peaks and in dips. Those at the Fermi level are averaged over about 0.1 eV, so beside a steep edge they take in its tail.", "The rest of the states lies in shells that aren't named, such as most elements' outer s, or in no orbital, as between the atoms. Most metals' empty p shells aren't projected on, so their neighbours' counts and shares take in part of that weight."], "structure": {"cell": {"a": 3.06, "c": 16.021}, "sites": [["Ti", "1a", 0, 0, 0], ["Ti", "2g", 0, 0, 0.1916], ["Ti", "2g", 0, 0, 0.3826], ["Ru", "2h", 0.5, 0.5, 0.0959], ["Ru", "2h", 0.5, 0.5, 0.2889], ["Ag", "1d", 0.5, 0.5, 0.5]], "relaxed_in": "r²SCAN", "starting_structure": "a calculated one from the Alexandria database"}, "values": {"filled_shells": {"Ti 3d": {"electrons_per_atom": 2.8, "centre_eV": -2.49, "lower_mark_eV": -4.6, "upper_mark_eV": -0.4}, "Ru 4d": {"electrons_per_atom": 7.4, "centre_eV": -3.05, "lower_mark_eV": -4.5, "upper_mark_eV": -1.6}, "Ag 4d": {"electrons_per_atom": 9.7, "centre_eV": -5.38, "lower_mark_eV": -6.0, "upper_mark_eV": -4.2}}, "states_at_the_fermi_level_per_eV_per_atom": 0.51, "mean_states_per_eV_per_atom_in_ranges_from_the_fermi_level": {"−1.5 to 0 eV": 0.56, "−0.3 to 0 eV": 0.56, "0 to 0.3 eV": 0.52, "0 to 1.5 eV": 1.31}, "shares_at_the_fermi_level_percent": {"Ti 3d": 65, "Ru 4d": 14, "Ag 4d": 2, "the rest": 19}, "states_at_the_fermi_level_per_eV_per_atom_of_its_element": {"Ti 3d": 0.66, "Ru 4d": 0.18, "Ag 4d": 0.1}}, "ground_state": {"method": "r²SCAN", "program": "our DFT code", "energy_above_hull_meV_per_atom": 57, "magnetic_order": "none"}, "notes_on_the_results": {"notes": ["Within 1.5 eV of the Fermi level the density of states, per eV and atom and averaged over about 0.1 eV, is highest (2.54) at +1.05 eV. Within 1.5 eV of the Fermi level it is lowest (0.36) at −0.75 eV."]}, "run_times": {"this_property": ["Our DFT code, r²SCAN single point with density of states (10 atoms, 432 k-points, 1,764-point k-mesh for the density of states): 17 s on 16 vCPUs (AMD EPYC)."]}}